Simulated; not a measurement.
{"formula": "BaCaMgBr6", "space_group": "P-31c", "property": "spin–orbit splittings at the band edges", "method": {"name": "r²SCAN with spin–orbit coupling", "program": "dft", "known_error": "In our tests on 11 semiconductors with no atom heavier than tellurium, r²SCAN's split-off energies were typically 5% under the measured ones (in Carrier and Wei, arXiv:cond-mat/0403409), while its gaps are usually too narrow, and its spin splittings have had only one test against measurement (Sakano et al., arXiv:1205.3005)."}, "notes": ["The bands, and so the gap, were made self-consistent with spin–orbit coupling, with no atom moved.", "The crystal has an inversion, which with time reversal keeps every level twofold, so no band's spins are split.", "The remaining notes are on the crystal's structure and ground state.", "The gap of a halide in r²SCAN+rVV10 is typically 25 to 35% too narrow, by our tests."], "structure": {"cell": {"a": 7.192, "c": 13.591}, "sites": [["Ba", "2b", 0, 0, 0], ["Ca", "2c", "1/3", "2/3", 0.25], ["Mg", "2d", "2/3", "1/3", 0.25], ["Br", "12i", 0.0204, 0.3768, 0.6344]], "relaxed_in": "r²SCAN+rVV10", "starting_structure": "a calculated one from the Alexandria database"}, "values": {"r²SCAN_gap_without_the_coupling_eV": 5.25, "r²SCAN_gap_with_the_coupling_eV": 5.16, "valence_top_at": "Γ", "conduction_bottom_at": "Γ", "valence_spin_splitting_meV": 0, "valence_spin_splitting_coefficient_α_eV_Å": 0, "conduction_spin_splitting_meV": 0, "conduction_spin_splitting_coefficient_α_eV_Å": 0}, "ground_state": {"method": "r²SCAN+rVV10", "program": "dft", "energy_above_hull_meV_per_atom": 52, "magnetic_order": "none"}, "notes_on_the_results": {"notes": ["Without the coupling, neither edge is a threefold level that lies clear of the other bands, so no split-off energy is given."]}, "run_times": {"this_property": ["r²SCAN single point, 2 runs (18 atoms): 8 s (32 k-points) and 10 s (75 k-points) on 4 vCPUs.", "r²SCAN single point with band energies, 2 runs (18 atoms, 32 k-points): 7 s (bands at 15 k-points) and 14 s (bands at 29 k-points) on 16 vCPUs (Intel Xeon).", "r²SCAN+SOC single point with band energies (18 atoms, 32 k-points, with a search for the band edges over many further k-points): 17 s on 16 vCPUs (Intel Xeon).", "Together these used 11 vCPU-minutes."]}}